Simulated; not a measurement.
{"formula": "MgIr3Ga2", "space_group": "P4/mmm", "property": "relaxed structure and formation energy", "method": {"name": "r²SCAN", "program": "our DFT code", "known_error": "On alloys and other crystals with few anions or none in our tests, it missed measured formation enthalpies by 0.05 eV per atom and volumes by 1.5% on average. Its competing phases and elements may have used one too. Put on one zero, their energies agreed within 0.13 meV per atom in nine of ten, but about one magnetic run in fifty ended in another state."}, "notes": ["A learned potential took the relaxation's first steps, and DFT finished it. No distortion of lower symmetry was looked for, except any that an order of spins or orbitals brings, so the crystal may be unstable against one.", "The values with spin–orbit coupling rest on a further run, with no atom moved. All the others leave it out. In our tests on six compounds, our DFT code and VASP differed by 0.01 eV per atom on average in the coupling's effect on the formation energy.", "The hull is built from a list of measured and predicted phases of these elements, in the same method. Most of those were relaxed by a learned potential and then loosely by DFT, which in a few left the potential's cell as it was.", "In our tests the cohesive energies of 22 transition metals missed by 0.4 eV per atom on average, and a compound carries its elements' errors in proportion.", "The states at the Fermi level are averaged over about 0.1 eV.", "A label such as Ir1 counts that element's sites, in the structure's order.", "The formation energy is relative to hcp Mg, fcc Ir and α-Ga.", "Our list of phases has no other structure of this formula, so none was compared."], "structure": {"cell": {"a": 3.039, "c": 9.136}, "sites": [["Mg", "1a", 0, 0, 0], ["Ir", "1d", 0.5, 0.5, 0.5], ["Ir", "2h", 0.5, 0.5, 0.1779], ["Ga", "2g", 0, 0, 0.3306]], "relaxed_in": "r²SCAN", "before_relaxation": {"source": "a calculated one from the Alexandria database", "space_group": "P4/mmm", "cell": {"a": 3.074, "c": 9.192}, "sites": [["Mg", "1a", 0, 0, 0], ["Ir", "1d", 0.5, 0.5, 0.5], ["Ir", "2h", 0.5, 0.5, 0.1776], ["Ga", "2g", 0, 0, 0.3306]]}}, "values": {"formation_energy_eV_per_atom": -0.51, "energy_above_hull_meV_per_atom": 16, "cohesive_energy_eV_per_atom": 5.3, "band_gap_eV": 0.0, "states_at_fermi_level_per_eV_per_atom": 0.16, "unenhanced_sommerfeld_coefficient_mJ_per_K2_per_mol_of_atoms": 0.39, "density_g_per_cm3": 14.57, "volume_Å3_per_atom": 14.06, "magnetic_order": "none", "formation_energy_with_spin_orbit_eV_per_atom": -0.484, "band_gap_with_spin_orbit_eV": 0.0, "states_at_fermi_level_with_spin_orbit_per_eV_per_atom": 0.17, "dimensions_of_bonding": 3, "is_polar": false, "nearest_neighbours_Å": {"Ir–Ga": 2.56, "Mg–Ir": 2.69}, "neighbours": {"Mg": "8 Ir at 2.69 Å, 2 Ga at 3.02 Å and 4 Mg at 3.04 Å", "Ir1": "8 Ga at 2.65 Å and 6 Ir (2 at 2.94 and 4 at 3.04 Å)", "Ir2": "4 Ga at 2.56 Å, 4 Mg at 2.69 Å and 5 Ir (1 at 2.94 and 4 at 3.04 Å)", "Ga": "8 Ir (4 at 2.56 and 4 at 2.65 Å), 1 Mg at 3.02 Å and 5 Ga (4 at 3.04 and 1 at 3.10 Å)"}, "lowest_mixture_of_other_formulas": [{"formula": "MgIr4Ga3", "space_group": "R-3m", "share_of_atoms": 0.667, "formation_energy_eV_per_atom": -0.534, "structure_is_by_analogy": true}, {"formula": "MgIr2Ga", "space_group": "Fm-3m", "share_of_atoms": 0.333, "formation_energy_eV_per_atom": -0.51, "structure_is_from": "the Materials Project"}], "energy_above_that_mixture_meV_per_atom": 16}, "notes_on_the_results": {"notes": ["The relaxed crystal is itself among the listed phases, one from Alexandria.", "No lower state came from starting with parallel spins."]}, "run_times": {"relaxation_and_ground_state": ["The learned potential PET-MAD, first guess at the structure, which DFT may not use (6 atoms): 12 s on 4 vCPUs (AMD EPYC).", "Our DFT code, r²SCAN single point, 5 runs (6 atoms): from 5 s (384 k-points, light settings) to 12 s (128 k-points, spin-polarised) on 4 vCPUs (AMD EPYC), summing to 45 s.", "Our DFT code, r²SCAN relaxation (6 atoms, 432 k-points, 5 steps): 11 s on 4 vCPUs (AMD EPYC).", "Our DFT code, r²SCAN single point with band energies (6 atoms, 486 k-points, bands at 234 k-points): 16 s on 4 vCPUs (AMD EPYC).", "Our DFT code, r²SCAN single point with density of states (6 atoms, 200 k-points, 1,600-point k-mesh for the density of states): 12 s on 4 vCPUs (AMD EPYC).", "Our DFT code, r²SCAN+SOC single point with density of states (6 atoms, 200 k-points, 1,600-point k-mesh for the density of states): 11 s on 16 vCPUs (AMD EPYC).", "Together these used 9.3 vCPU-minutes."]}}